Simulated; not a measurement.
{"film": "Rh", "face": "Rh(111)", "precursor": "Rh(acac)(CO)2", "co_reactants": ["CH3CH2OH"], "abbreviations": {"Hacac": "acetylacetone (enol), C5H8O2", "acac": "acetylacetonate, C5H7O2"}, "about": "A calculated cycle of thermal atomic layer deposition (ALD), in growth on one face of the film itself, so it says nothing of nucleation on another material. Its values are calculated, and use a measurement only where they say so. The precursor and the process may never have been tried, and volatility wasn't calculated. * marks an adsorbed species, (g) a gas and (s) a solid. Formulas show which atoms are joined, and no multiple bonds.", "caveat": "In rev-vdW-DF2's tests of this slab with Cl, CO and an adatom, a finer k-mesh than the energies' moved an energy of adsorption by up to 0.01 eV (0.6%), a wider cell (where the site was the same) by 0.04 eV (2.1%), and more held layers by 0.06 eV (3.0%), where the percentages are of those energies' mean size. The clean slab has no moment in rev-vdW-DF2, but r²SCAN+rVV10 has a magnetic state that is 3 meV an atom lower, which isn't used.", "series": ["Thermal ALD on Rh(111) with CH3CH2OH, in which the metal's precursor changes", "Thermal ALD on Rh(111) from Rh(acac)(CO)2, in which the co-reactant changes", "Thermal ALD from Rh(acac)(CO)2 and CH3CH2OH, in which the film or its face changes"], "conditions": "Rh(acac)(CO)2 at 10 Pa for 2 s, then CH3CH2OH at 100 Pa for 10 s, each followed by 5 s in vacuum.", "method": {"slab": "The slab was cut from the crystal at rev-vdW-DF2's lattice (a = 3.811 Å), and is 6.6 Å thick, with its lowest 50% of atoms held.", "dft": "Plane-wave PAW DFT in our DFT code. Each adsorbed fragment and each step was calculated alone on a slab about 11 to 14 Å wide. Learned potentials proposed poses and paths, and rev-vdW-DF2 gave the structures and the adsorbates' harmonic vibrations. r²SCAN+rVV10, optB88-vdW and RPBE are single points on those. optB88-vdW is close kin to rev-vdW-DF2, so their agreement shows little. RPBE has no dispersion, and can leave a molecule unbound on those structures, which acts as a false barrier to its landing, so its kinetics means little for bulky precursors.", "network": "The steps were listed by rule: the loss of each ligand, the scissions of small fragments, chosen transfers of H and of ligands, and the ways to volatile products. A step outside that list may be faster. A metal complex or silane that any of our cycles doses is taken only in the pose in which it lands, even where a step makes it on the face. Some have a form that is lower by 0.2 to about 2 eV, so such a step can be far too slow. A larger ligand breaks down only by the one or two routes that a rough search with the learned potential PET-MAD found easiest, and takes H in one order. That choice matters: for one Ru precursor, adding other cycles' carbon fragments cut the growth 7 to 600 times, and the precursor's own deposition thousands of times.", "rates": "Harmonic transition-state theory, on the adsorbates' own modes less a saddle's lowest, with those under 50 cm⁻¹ raised to that, and ideal gases with their full entropy. There's no tunnelling, and equivalent paths count once. Diffusion and a molecule's landing in its adsorbed state are assumed to have no barrier. An atom joins or leaves a solid, with no barrier, as a bare adatom. On a flat face a lone one usually lies well above the solid, so the last ligand may leave more easily at a real step or island. A metal atom can also do so with one of the face's O, as at a kink, and in a further run with one halogen. Either can give etching, which may or may not be real. Where DFT's layers of a compound film's own elements, or of Al or Zn, gather into islands, atoms also pass straight between those and the solids, which can speed etching as well as growth, though a step's values are a lone adatom's. Other atoms first have to leave theirs.", "simulation": "Our own mean-field rate equations, with 15 sites a nm² and nothing fitted to measurements, ran from the clean face for up to 100 cycles. Residues can go on building up for thousands, so even a growth that isn't marked as still changing may later fall, or stop. By-products never return, one with a metal, Si or B but no C or H leaves no faster than its vapour pressure in that functional allows (where it isn't also a reactant, and the calculated solids and 100 Pa of O2 can make it up; RPBE's is often many powers of ten above the others', and can give false etching), and the face keeps its structure. In a cycle, residues stay on top and block the face, and a solid that their chemical potentials favour is only noted. The precursor was also run by itself, on the steps that all its cycles on this face share, and once more with its metal's carbides, nitrides, oxides and phosphides free to grow and one atomic layer of the film within reach. Any carbon of its own can also become graphite, with no barrier, in a third such run, and in no other. In those three its own O, and its N except on a nitride, are crowded as its other fragments are. No other solid has a surface of its own, so the model can miss the growth of an oxide that ends a real window. The cycles ended sooner only where they repeated exactly, or were very slow to integrate. Any others are marked as still changing if their deposit varied by over 5% plus 0.005 atoms a nm² in the last 30, unless they swing. A swing's mean can depend on the time steps. Bare foreign adatoms that are under 1e-20 a site name no solid, unless the face also holds islands of them, or bare carbon chains.", "crowding": "A fragment's binding weakens as in DFT's layers of it, or of one with the same two or more atoms other than H, and steeply beyond the densest, which a small cell can make too sharp for a large ligand. Any other, and NH3, is raised by the layer's spreading pressure times its van der Waals footprint, and if it's volatile by at most its binding. Any attraction in DFT's layers is left out, unless single atoms gather into islands. A gas with a calculated vapour pressure counts as volatile above 1e-4 Pa, a sharp switch that can itself start or stop the growth. Only this cycle's own layers lend their curves, so another cycle on this face may crowd the same fragment differently. A molecule that may lie on top of the layer takes almost no room, so one that evaporates slowly can pile up past a layer. A metal complex's saddle is raised as its reactants are, and any other by the mean of its two sides. There are no hydrogen bonds between unlike species, so NH3 and H2O are hindered too much. In 5678 of our rev-vdW-DF2 calculations of a fragment or a saddle in a layer of another, made after this rule was chosen, the mean rise was 0.52 eV, and 0.80 eV by this rule, whose mean error was 0.50 eV (77% of the rises' mean size). 40% of those layers were of O, CO, Cl or F, and 75% on pure metals. A full layer can jam, since a step's products need their whole size in it, which can give a false lack of growth. Growth can be very sensitive to those sizes: making one residue 7% smaller cut one cycle's a hundredfold, and giving fragments that differ only in H their own sizes, in place of one, moved some onsets by over 200 K, in several functionals alike. The model also assumes that H crowds only H, that bare metal atoms crowd only each other, that a co-reactant's own O, N, halogen, Si, B, Al or Zn species crowd only each other (but for O beside a halide or oxide precursor), and that all the rest crowd each other. In DFT's layers those groups do crowd each other. The assumption stands in for a real layer's defects and for reactions on top of it, so the groups' amounts can add up to more than a real face holds. One further run has a single group. Where a layer was calculated in two cells, and its lone fragment binds more strongly in the wider one than in the narrower, that gain is left out, as is any smaller repulsion."}, "checks_against_measurements": ["This model missed our pass mark against published processes (70% of each outcome right, and temperatures within 50 K, better than guessing their median and 75% in order). So did an earlier version, whose cases guided its changes. It ran at its own doses, on flat faces, and is fitted to no case, but wasn't built blind to any. Growth counted, self-limited or not, at any temperature that the paper tried, unless one foreign solid stayed favoured. The figures are rev-vdW-DF2's. Its new cases are too few for a pass. Of 6 processes that grew the metal, it grew it in 3, but all of those are just old cases with one more dose. In 6 that grew an oxide or a nitride, it grew no metal, but nothing else either. For 7 precursors, its temperatures of decomposition were a mean 219 K from the published ones (42% of the absolute temperature; +162 K with its sign), or 120 K (23%; +40 K) if their carbon can become graphite, against 85 K for guessing their median. Many of the published ones are only upper bounds, and one is disputed. On the old cases, which are no test of the changes, it grew the metal in 19 of the 24 that did (RPBE in 4, and rev-vdW-DF2 in 2 if every adsorbate crowds every other), and wrongly in 3 of the 11 that didn't. It was off by 78 K (16%; +58 K) in 18 lowest reported temperatures of growth, against 47 K for guessing, and by 267 K (50%; +255 K) in 8 of decomposition, or 126 K (24%; +37 K) with graphite, against 86 K. Temperatures outside 50 to 650 °C count as those ends, and without graphite 9 of the 15 precursors didn't decompose below 650 °C. Most of the processes that grew the metal burn the ligands of Ru, Rh or Ir, and none confirms the model's growth from a chloride, or of a silicide or an aluminide.", "Against the tabulated enthalpies of 26 whole reactions of 12 precursors (halides, carbonyls and RuO₄), for each molecule of precursor, the mean absolute error was 1.57 eV (47% of the mean size) in rev-vdW-DF2, 1.59 (47%) in r²SCAN+rVV10, 1.94 (57%) in optB88-vdW and 1.76 (52%) in RPBE. Every one was too far uphill in every method, so the methods' spread doesn't show this error. VASP repeated three of them in all but RPBE, and was a further 0.05 to 0.36 eV uphill (2% to 13% of the error). In rev-vdW-DF2, 93 differences between them of over 0.3 eV (5.1 on average) were 15% off, and 95% had the right sign. So rev-vdW-DF2 missed our pass mark (0.5 eV and 15%). For 3 that burn two precursors' ligands, the mean absolute error was 5.53 eV (8.9% of the mean size) in rev-vdW-DF2, 4.46 (7.1%) in r²SCAN+rVV10, 5.67 (9.1%) in optB88-vdW and 4.88 (7.8%) in RPBE. So rev-vdW-DF2 missed our pass mark (the same).", "Against 15 barriers of small molecules on Ru, Rh, Ir and NiAl, derived from measurements (three are those of functionals that match molecular beams, one of them RPBE), the mean absolute error was 0.41 eV (46% of the mean size) in rev-vdW-DF2, 0.50 (55%) in r²SCAN+rVV10, 0.35 (39%) in optB88-vdW and 0.16 (18%) in RPBE. On average rev-vdW-DF2 put the 7 from the gas 0.56 eV (77%) too low, the 5 splittings on the surface 0.29 eV (31%) too low and the 3 recombinations 0.28 eV (22%) too high. In rev-vdW-DF2, 29 differences between them of over 0.2 eV (0.87 on average) were 58% off, and 86% had the right sign. So rev-vdW-DF2 missed our pass mark (0.2 eV and 25%, with differences under 50% off and 85% right in sign). RPBE met it. Trends between faces are barely tested. No measured case had a halogen, a precursor or a large ligand, or was on Mo or a silicide.", "Against 9 binding energies of H, O and small molecules on Ru, Rh and Ir, derived from measurements, the mean absolute error was 0.33 eV (29% of the mean size) in rev-vdW-DF2, 0.49 (43%) in r²SCAN+rVV10, 0.33 (29%) in optB88-vdW and 0.29 (25%) in RPBE. In rev-vdW-DF2, all of them were too strong. RPBE's error is mostly that of NH₃ and two alkanes, which it binds too weakly or not at all. In rev-vdW-DF2, 7 differences between them of over 0.2 eV (0.61 on average) were 25% off, and 100% had the right sign. So rev-vdW-DF2 missed our pass mark (0.2 eV and 25%, with differences under 50% off and 85% right in sign). Trends between faces are barely tested. No measured case had a halogen, a precursor or a large ligand, or was on Mo or a compound."], "this_network": {"fragments": 64, "steps": {"with a saddle": 96, "with no saddle on their lowest proposed path": 1}, "layers": 11}, "how_steps_are_given": "Each functional's list is the reaction energy and the barrier (electronic, in eV), and log10 of the rate constant per second at 200, 300 and 400 °C. All are for the bare face, and count from reactants that lie apart, so crowding changes them. A rate is the constant times each reactant's coverage, and a landing's is for one site at its dose's pressure. The bonds and the prefactor are rev-vdW-DF2's, and the prefactor goes with the electronic barrier at 300 °C. The lists of fastest steps rank only scissions, chosen transfers and desorption, and not additions or most other reverse steps, which may be faster.", "cycle": {"simulation": "rev-vdW-DF2's at 250 °C", "outcome": "unlimited growth, with solid C favoured", "its last cycle's balance for each Rh atom, to two figures, without traces but with side reactions, which an endless supply of gas can make huge": "Rh(acac)(CO)2(g) → Rh(s) + 0.41 CH2CO(g) + 1.3 C2H2(g) + 3.6 CO(g) + 1.8 H2(g)", "route": "One closed route along that cycle's net flows, for one unit of Rh. Others run beside it, so its net reaction needn't be the balance. On balance this route takes up no CH3CH2OH.", "net": {"reaction": "Rh(acac)(CO)2(g) → Rh(s) + 3/2 C2H2(g) + 4 CO(g) + 2 H2(g)", "electronic energy, and free energy at 200, 300 and 400 °C with each gas at 1 bar, in eV": {"rev-vdW-DF2": [8.03, 2.73, 1.8, 0.86], "r²SCAN+rVV10": [8.67, 3.37, 2.44, 1.5], "optB88-vdW": [7.82, 2.52, 1.59, 0.65], "RPBE": [7.28, 1.98, 1.04, 0.11]}, "agreement": "The functionals agree on the sign at 300 °C, where they differ by up to 1.40 eV, or 82% of its mean size.", "by_other_methods": {"about": "Enthalpy at 298 K, partly from measurement. The gases and the solid's free atoms are in each method, in Gaussians, with rev-vdW-DF2's vibrations. The atoms condense by their elements' measured enthalpies of sublimation (CRC Handbook, 2000), and a compound forms from its elements in rev-vdW-DF2. It has no spin–orbit coupling, whose lowering of a heavy atom would put deposition further downhill. No rate or simulation uses it. Against the tabulated enthalpies of 12 reductions of gaseous halides and oxides by H₂, the mean absolute error was 0.46 eV (20% of the mean size) in ωB97M-V, 0.55 (23%) in ωB97M(2) and 0.35 (15%) in CCSD(T). So ωB97M-V missed our pass mark (0.5 eV and 15%). On the 26 reactions by which the slabs' methods were checked, the mean absolute error was 0.72 eV (21% of the mean size) in ωB97M-V, 0.85 (25%) in ωB97M(2) and 0.32 (9.4%) in CCSD(T). On the 3 that burn ligands, the mean absolute error was 1.68 eV (2.7% of the mean size) in ωB97M-V, 1.68 (2.7%) in ωB97M(2) and 0.32 (2.1%) in CCSD(T) (on the 1 that gave a value). No scored case had Rh or Ir.", "enthalpy_at_25_°C_eV": {"CCSD(T)": 5.59, "ωB97M-V": 5.53, "ωB97M(2)": 6.01}}}, "doses": [{"dose": "Rh(acac)(CO)2", "sum": "Rh(acac)(CO)2(g) → Rh(s) + 3/2 C2H2(g) + 4 CO(g) + 2 H2(g)", "steps": [{"step": "Rh(acac)(CO)2(g) → Rh(acac)(CO)2*", "rev-vdW-DF2": [-3.27, 0.0, 3.7, 3.7, 3.6], "r²SCAN+rVV10": [-3.95, 0.0, 3.7, 3.7, 3.6], "optB88-vdW": [-3.27, 0.0, 3.7, 3.7, 3.6], "RPBE": [-0.67, 0.0, 3.7, 3.1, 2.4]}, {"step": "Rh(acac)(CO)2* → Rh(CH3C(O)CHC(CH2)O)(CO)2* + H*", "rev-vdW-DF2": [-0.44, 0.35, 10.5, 10.9, 11.2], "r²SCAN+rVV10": [-0.55, 0.33, 10.7, 11.1, 11.4], "optB88-vdW": [-0.37, 0.43, 9.6, 10.2, 10.6], "RPBE": [-0.31, 0.42, 9.7, 10.3, 10.7], "bonds_at_the_saddle": "C–H 1.41 Å", "log10_prefactor": 14.0}, {"step": "Rh(CH3C(O)CHC(CH2)O)(CO)2* → Rh(CO)2* + CH3C(O)CHC(CH2)O*", "note": "Its top is the highest of several saddles.", "rev-vdW-DF2": [0.36, 1.0, 3.4, 5.2, 6.5], "r²SCAN+rVV10": [0.27, 1.09, 2.4, 4.4, 5.8], "optB88-vdW": [0.47, 1.01, 3.3, 5.2, 6.5], "RPBE": [0.46, 0.9, 4.5, 6.1, 7.3], "bonds_at_the_saddle": "Rh–O 2.11 Å", "log10_prefactor": 14.0}, {"step": "CH3C(O)CHC(CH2)O* → CH2C(O)CHC(CH2)O* + H*", "rev-vdW-DF2": [-0.4, 0.26, 10.7, 10.9, 11.1], "r²SCAN+rVV10": [-0.52, 0.2, 11.3, 11.4, 11.6], "optB88-vdW": [-0.29, 0.39, 9.3, 9.8, 10.2], "RPBE": [-0.12, 0.52, 7.9, 8.7, 9.2], "bonds_at_the_saddle": "C–H 1.44 Å", "log10_prefactor": 13.2}, {"step": "CH2C(O)CHC(CH2)O* → CH2C(O)CHC(CH)O* + H*", "rev-vdW-DF2": [0.54, 1.13, 3.2, 5.1, 6.4], "r²SCAN+rVV10": [0.63, 1.24, 2.0, 4.1, 5.5], "optB88-vdW": [0.62, 1.2, 2.4, 4.4, 5.8], "RPBE": [0.38, 0.99, 4.7, 6.3, 7.4], "bonds_at_the_saddle": "C–H 1.58 Å", "log10_prefactor": 15.0}, {"step": "CH2C(O)CHC(CH)O* → CH2C(O)CHCO* + CH*", "rev-vdW-DF2": [-0.68, 0.52, 7.8, 8.7, 9.4], "r²SCAN+rVV10": [-0.86, 0.52, 7.8, 8.7, 9.4], "optB88-vdW": [-0.59, 0.6, 7.0, 8.1, 8.8], "RPBE": [-0.45, 0.65, 6.4, 7.6, 8.4], "bonds_at_the_saddle": "C–C 1.82 Å", "log10_prefactor": 13.3}, {"step": "CH2C(O)CHCO* → CH2C(CH)O* + CO*", "rev-vdW-DF2": [-0.26, 0.82, 5.4, 6.9, 7.9], "r²SCAN+rVV10": [-0.28, 0.91, 4.4, 6.1, 7.3], "optB88-vdW": [-0.23, 0.81, 5.5, 7.0, 8.0], "RPBE": [-0.44, 0.6, 7.7, 8.8, 9.6], "bonds_at_the_saddle": "C–C 1.83 Å", "log10_prefactor": 14.1}, {"step": "CH2C(CH)O* → CH2C(C)O* + H*", "rev-vdW-DF2": [-0.1, 0.45, 10.3, 10.9, 11.4], "r²SCAN+rVV10": [-0.17, 0.56, 9.1, 10.0, 10.6], "optB88-vdW": [-0.02, 0.47, 10.1, 10.8, 11.3], "RPBE": [-0.04, 0.23, 12.6, 12.9, 13.1], "bonds_at_the_saddle": "C–H 1.55 Å", "log10_prefactor": 14.9}, {"step": "Rh(CO)2* → Rh(CO)* + CO*", "rev-vdW-DF2": [0.16, 0.29, 10.0, 10.6, 11.0], "r²SCAN+rVV10": [0.25, 0.35, 9.4, 10.1, 10.5], "optB88-vdW": [0.13, 0.24, 10.6, 11.0, 11.4], "RPBE": [0.0, 0.12, 11.8, 12.0, 12.2], "bonds_at_the_saddle": "Rh–O 3.14 Å", "log10_prefactor": 13.1}, {"step": "CH2C(C)O* → CH2CO* + C*", "rev-vdW-DF2": [-0.29, 0.55, 8.4, 9.3, 10.0], "r²SCAN+rVV10": [-0.39, 0.65, 7.3, 8.5, 9.3], "optB88-vdW": [-0.27, 0.54, 8.5, 9.4, 10.1], "RPBE": [-0.27, 0.39, 10.1, 10.8, 11.2], "bonds_at_the_saddle": "C–C 1.99 Å", "log10_prefactor": 14.2}, {"step": "CH2CO* → CHCO* + H*", "rev-vdW-DF2": [-0.17, 0.5, 9.6, 10.3, 10.8], "r²SCAN+rVV10": [-0.14, 0.56, 8.9, 9.7, 10.3], "optB88-vdW": [-0.12, 0.55, 9.0, 9.8, 10.4], "RPBE": [-0.26, 0.4, 10.6, 11.2, 11.6], "bonds_at_the_saddle": "C–H 1.54 Å", "log10_prefactor": 14.7}, {"step": "CHCO* → CO* + CH*", "rev-vdW-DF2": [-1.19, 0.24, 11.0, 11.4, 11.7], "r²SCAN+rVV10": [-1.33, 0.2, 11.4, 11.8, 12.0], "optB88-vdW": [-1.13, 0.32, 10.1, 10.7, 11.0], "RPBE": [-1.11, 0.31, 10.2, 10.8, 11.1], "bonds_at_the_saddle": "C–C 1.59 Å", "log10_prefactor": 13.5}, {"step": "Rh(CO)* → Rh* + CO*", "rev-vdW-DF2": [0.14, 0.35, 9.2, 9.9, 10.3], "r²SCAN+rVV10": [0.17, 0.31, 9.6, 10.2, 10.6], "optB88-vdW": [0.18, 0.34, 9.3, 9.9, 10.4], "RPBE": [0.25, 0.42, 8.5, 9.3, 9.8], "bonds_at_the_saddle": "Rh–C 2.54 Å", "log10_prefactor": 12.9}, {"step": "CO* → CO(g)", "times": "4", "rev-vdW-DF2": [2.1, 2.1, -5.7, -1.9, 0.7], "r²SCAN+rVV10": [2.3, 2.3, -7.8, -3.7, -0.8], "optB88-vdW": [2.0, 2.0, -4.6, -1.0, 1.5], "RPBE": [1.58, 1.58, -0.2, 2.7, 4.6], "log10_prefactor": 16.6}, {"step": "C* + H* → CH*", "rev-vdW-DF2": [-0.28, 0.74, 5.5, 6.9, 7.8], "r²SCAN+rVV10": [-0.17, 0.82, 4.7, 6.2, 7.3], "optB88-vdW": [-0.35, 0.74, 5.5, 6.9, 7.9], "RPBE": [-0.37, 0.73, 5.6, 7.0, 8.0], "bonds_at_the_saddle": "C–H 1.61 Å", "log10_prefactor": 13.4}, {"step": "2 CH* → C2H2*", "times": "3/2", "rev-vdW-DF2": [0.46, 1.14, 0.6, 2.8, 4.3], "r²SCAN+rVV10": [0.57, 1.21, -0.1, 2.1, 3.7], "optB88-vdW": [0.4, 1.13, 0.7, 2.9, 4.4], "RPBE": [0.4, 1.13, 0.8, 2.9, 4.4], "bonds_at_the_saddle": "C–C 2.31 Å", "log10_prefactor": 12.8}, {"step": "C2H2* → C2H2(g)", "times": "3/2", "rev-vdW-DF2": [2.86, 2.86, -13.0, -7.8, -4.2], "r²SCAN+rVV10": [3.15, 3.15, -16.1, -10.4, -6.4], "optB88-vdW": [2.71, 2.71, -11.5, -6.6, -3.1], "RPBE": [2.1, 2.1, -5.0, -1.2, 1.5], "log10_prefactor": 17.3}, {"step": "2 H* → H2*, with no saddle by assumption", "times": "2", "note": "Many starts of H2* fell apart as they relaxed on the learned potential PET-MAD, so the simulation lets it split and rejoin with no saddle, beside any path that has one. DFT didn't test that.", "reaction_energy_eV": {"rev-vdW-DF2": 0.57, "r²SCAN+rVV10": 0.62, "optB88-vdW": 0.53, "RPBE": 0.53}}, {"step": "H2* → H2(g)", "times": "2", "rev-vdW-DF2": [0.47, 0.47, 9.4, 10.2, 10.7], "r²SCAN+rVV10": [0.65, 0.65, 7.4, 8.6, 9.3], "optB88-vdW": [0.39, 0.39, 10.3, 10.9, 11.3], "RPBE": [0.22, 0.22, 12.0, 12.3, 12.6], "log10_prefactor": 14.3}, {"step": "Rh* → Rh(s)", "reaction_energy_eV": {"rev-vdW-DF2": -1.55, "r²SCAN+rVV10": -1.62, "optB88-vdW": -1.47, "RPBE": -1.36}}]}]}, "competing_reactions": {"fastest_steps_of_each_reactant_and_ligand": {"Rh(acac)(CO)2*": [{"step": "Rh(acac)(CO)2* → Rh(acac)(CO)* + CO*", "rev-vdW-DF2": [-0.12, 0.24, 10.6, 11.0, 11.3], "r²SCAN+rVV10": [-0.1, 0.23, 10.6, 11.1, 11.4], "optB88-vdW": [-0.08, 0.25, 10.5, 10.9, 11.3], "RPBE": [-0.17, 0.24, 10.6, 11.0, 11.3], "bonds_at_the_saddle": "Rh–C 2.66 Å", "log10_prefactor": 13.1}, {"step": "Rh(acac)(CO)2* → Rh(CH3C(O)CHC(CH2)O)(CO)2* + H*", "values": "as above"}, {"step": "Rh(acac)(CO)2* → Rh(CO)2* + acac*", "note": "Its top is the highest of several saddles.", "rev-vdW-DF2": [0.21, 0.96, 3.4, 5.1, 6.4], "r²SCAN+rVV10": [0.13, 0.95, 3.4, 5.2, 6.4], "optB88-vdW": [0.35, 0.98, 3.1, 4.9, 6.2], "RPBE": [0.41, 0.9, 4.0, 5.6, 6.8], "bonds_at_the_saddle": "Rh–O 2.63 Å", "log10_prefactor": 13.6}, {"step": "Rh(acac)(CO)2* → Rh(acac)(CO)2(g)", "rev-vdW-DF2": [3.27, 3.27, -15.3, -9.2, -5.0], "r²SCAN+rVV10": [3.95, 3.95, -22.5, -15.2, -10.1], "optB88-vdW": [3.27, 3.27, -15.3, -9.3, -5.0], "RPBE": [0.67, 0.67, 12.4, 13.1, 13.1], "log10_prefactor": 19.5}], "CH3CH2OH*": [{"step": "acac* + CH3CH2OH* → Hacac* + CH3CH2O*", "rev-vdW-DF2": [-0.13, 0.11, 11.7, 11.7, 11.7], "r²SCAN+rVV10": [-0.17, 0.14, 11.4, 11.4, 11.5], "optB88-vdW": [-0.09, 0.13, 11.5, 11.5, 11.5], "RPBE": [0.04, 0.3, 9.6, 10.0, 10.3], "bonds_at_the_saddle": "O–H 1.41 Å, O–H 1.09 Å", "log10_prefactor": 12.7}, {"step": "CH3CH2OH* → CH3CH2OH(g)", "rev-vdW-DF2": [0.75, 0.75, 8.9, 10.1, 11.0], "r²SCAN+rVV10": [0.95, 0.95, 6.8, 8.4, 9.5], "optB88-vdW": [0.81, 0.81, 8.3, 9.6, 10.5], "RPBE": [-0.05, 0.0, 13.0, 13.1, 13.1], "log10_prefactor": 16.8}, {"step": "CH3CH2OH* → CH3CHOH* + H*", "rev-vdW-DF2": [-0.14, 0.68, 7.4, 8.4, 9.1], "r²SCAN+rVV10": [-0.23, 0.71, 7.0, 8.1, 8.8], "optB88-vdW": [-0.05, 0.77, 6.4, 7.6, 8.4], "RPBE": [0.11, 0.73, 6.8, 7.9, 8.7], "bonds_at_the_saddle": "C–H 1.54 Å", "log10_prefactor": 14.3}], "acac*": [{"step": "acac* + CH3CH2OH* → Hacac* + CH3CH2O*", "values": "as above"}, {"step": "acac* → CH3C(O)CHC(CH2)O* + H*", "rev-vdW-DF2": [-0.29, 0.39, 10.5, 11.1, 11.4], "r²SCAN+rVV10": [-0.41, 0.32, 11.2, 11.6, 11.9], "optB88-vdW": [-0.25, 0.46, 9.8, 10.4, 10.9], "RPBE": [-0.26, 0.43, 10.1, 10.7, 11.2], "bonds_at_the_saddle": "C–H 1.42 Å", "log10_prefactor": 14.5}], "CO*": [{"step": "CO* → CO(g)", "values": "as above"}, {"step": "CO* → C* + O*", "rev-vdW-DF2": [0.96, 2.8, -16.9, -11.8, -8.2], "r²SCAN+rVV10": [0.79, 2.83, -17.2, -12.1, -8.4], "optB88-vdW": [1.0, 2.84, -17.4, -12.2, -8.5], "RPBE": [1.24, 3.04, -19.5, -13.9, -10.0], "bonds_at_the_saddle": "C–O 1.86 Å", "log10_prefactor": 12.8}]}, "the_precursor_alone": {"about": "One dose and purge of the precursor on the clean face at 400 °C, in rev-vdW-DF2's simulation.", "gases_given_off_less_taken_up_per_nm2": {"CO(g)": 180, "H2(g)": 93, "C2H2(g)": 57, "Rh(acac)(CO)2(g)": -51, "CH2CO(g)": 30}, "left_on_each_nm2": {"C2*": 4.8, "C*": 1.1, "CHC*": 0.07}, "one_of_its_routes": "Rh(acac)(CO)2(g) → Rh(s) + CH2CO(g) + C2H2(g) + 3 CO(g) + 3/2 H2(g)", "steps": [{"step": "Rh(acac)(CO)2(g) → Rh(acac)(CO)2*", "values": "as above"}, {"step": "Rh(acac)(CO)2* → Rh(CH3C(O)CHC(CH2)O)(CO)2* + H*", "values": "as above"}, {"step": "Rh(CH3C(O)CHC(CH2)O)(CO)2* → Rh(CO)2* + CH3C(O)CHC(CH2)O*", "values": "as above"}, {"step": "CH3C(O)CHC(CH2)O* → CH2C(O)CHC(CH2)O* + H*", "values": "as above"}, {"step": "CH2C(O)CHC(CH2)O* → CH2C(O)CHC(CH)O* + H*", "values": "as above"}, {"step": "CH2C(O)CHC(CH)O* → CH2C(O)CHCO* + CH*", "values": "as above"}, {"step": "CH2C(O)CHCO* → CH2C(CH)O* + CO*", "values": "as above"}, {"step": "CH2C(CH)O* → CH2C(C)O* + H*", "values": "as above"}, {"step": "Rh(CO)2* → Rh(CO)* + CO*", "values": "as above"}, {"step": "CH2C(C)O* → CH2CO* + C*", "values": "as above"}, {"step": "CH2CO* → CH2CO(g)", "rev-vdW-DF2": [1.78, 1.78, -0.5, 2.7, 4.9], "r²SCAN+rVV10": [2.08, 2.08, -3.7, 0.0, 2.6], "optB88-vdW": [1.71, 1.71, 0.2, 3.3, 5.4], "RPBE": [0.81, 0.81, 9.8, 11.2, 12.1], "log10_prefactor": 18.3}, {"step": "Rh(CO)* → Rh* + CO*", "values": "as above"}, {"step": "CO* → CO(g)", "times": "3", "values": "as above"}, {"step": "C* + H* → CH*", "values": "as above"}, {"step": "2 CH* → C2H2*", "values": "as above"}, {"step": "C2H2* → C2H2(g)", "values": "as above"}, {"step": "2 H* → H2*", "times": "3/2", "rev-vdW-DF2": [0.57, 0.59, 7.6, 8.9, 9.8], "r²SCAN+rVV10": [0.62, 0.63, 7.1, 8.5, 9.4], "optB88-vdW": [0.53, 0.57, 8.1, 9.3, 10.1], "RPBE": [0.53, 0.55, 8.1, 9.3, 10.1], "bonds_at_the_saddle": "H–H 1.17 Å", "log10_prefactor": 14.1}, {"step": "H2* → H2(g)", "times": "3/2", "values": "as above"}, {"step": "Rh* → Rh(s)", "values": "as above"}]}, "by_thermodynamics": {"about": "Each reactant's most favourable overall reaction by itself or with the film, whatever its rate, among the calculated solids and this network's gases, by rev-vdW-DF2's free energy at 300 °C.", "Rh(acac)(CO)2": {"reaction": "Rh(acac)(CO)2(g) → Rh(s) + 13/4 C(s) + 2 CO2(g) + 7/4 CH4(g)", "electronic energy, and free energy at 200, 300 and 400 °C with each gas at 1 bar, in eV": {"rev-vdW-DF2": [-2.56, -4.16, -4.47, -4.76], "r²SCAN+rVV10": [-2.56, -4.16, -4.46, -4.75], "optB88-vdW": [-2.48, -4.07, -4.38, -4.67], "RPBE": [-2.2, -3.8, -4.1, -4.4]}, "agreement": "The functionals agree on the sign at 300 °C, where they differ by up to 0.37 eV, or 9% of its mean size."}, "CH3CH2OH": {"reaction": "CH3CH2OH(g) → 1/2 CO2(g) + 3/2 CH4(g)", "electronic energy, and free energy at 200, 300 and 400 °C with each gas at 1 bar, in eV": {"rev-vdW-DF2": [-0.68, -1.36, -1.48, -1.6], "r²SCAN+rVV10": [-0.68, -1.36, -1.48, -1.6], "optB88-vdW": [-0.71, -1.4, -1.52, -1.63], "RPBE": [-0.92, -1.61, -1.72, -1.84]}, "agreement": "The functionals agree on the sign at 300 °C, where they differ by up to 0.24 eV, or 15% of its mean size."}}, "decomposition_in_the_gas": {"method": "Single points in Gaussian bases in our DFT code, on PBE0-D3(BJ) structures, for the single steps that a search with the learned potential OrbMol-v2 found likeliest. Saddles have transition-state theory's rates, and bonds that break without one a ceiling, from rejoining at every collision. The rates are for 10 Pa of the vapour in 100 Pa of N2, and are forward ones alone, so less is lost where the products rejoin. Surfaces, chains and routes of several steps aren't counted, and can be far faster. Against 5 measured rates of silanes' and aluminium alkyls' eliminations at high pressure, the rates were off by a mean factor of 18.1 in ωB97M-V, 19.8 in PBE0-D3(BJ) and 86.0 in r²SCAN-D4. As free-energy barriers, in ωB97M-V, 8 differences between them of over 0.2 eV (0.68 on average) were 29% off, and 100% had the right sign. So ωB97M-V missed our pass mark (tenfold, with differences under 50% off and 85% right in sign). No transition metal's rate was checked, nor the slowing at low pressure. These rates aren't in the simulation.", "Rh(acac)(CO)2": {"no_result": "It isn't given here."}, "CH3CH2OH": {"fastest_at_400_°C": "CH3CH2OH → C2H4 + H2O", "log10 of the calculated channels' forward rate per second at 200, 300 and 400 °C": {"ωB97M-V": [-16.4, -11.2, -7.5], "PBE0-D3(BJ)": [-16.1, -10.9, -7.2], "r²SCAN-D4": [-14.7, -9.7, -6.2], "ωB97M(2)": [-16.9, -11.6, -7.8], "CCSD(T)": [-17.1, -11.8, -7.9]}}}}, "simulated_growth": {"about": "Simulated every 25 °C. Growth is the metal's atoms a nm² in the last cycle, and counts from 0.15. It's unlimited, as in chemical vapour deposition, if it's over 30 or if a dose of the precursor by itself still deposits over a quarter as much after 200 to 1,900 s of it, on the shared steps, which lack any traps or routes that this cycle's add. That deposit may then still be changing, by tenfold or more. What one reactant deposits otherwise is named at about that share, and etching is a net loss of the metal. Such rates assume an endless supply of gas. Self-limited growth needn't be saturated, since the cycle may clear the residues that stop a reactant by itself. A window is where growth is self-limited, the metal's share of the deposit is within 9 at.% of the film's, the precursor doesn't go on depositing with its residues, and no foreign solid is named. One is named only if it's favoured at the end of every dose (in unlimited growth, of the precursor's), among the elements and the incomplete set of compounds, nearly all binary, that were calculated. The face also has to hold over one atom a nm² of each of its foreign elements, even if only in whole ligands, so a solid may be favoured within a window too. Of several, the one that gains most for each of its atoms is named, though another may be more stable. All four functionals put every checked deposition from a halide, a carbonyl or RuO4 too far uphill, by about half of its enthalpy's mean size, so a lack of growth, or etching, may be false even where they agree.", "doubt": "The precursor's carbon has no sink in the model's main runs, so any that stays shuts the face, and limits the growth by assumption. A lack of deposition by the precursor alone, or a window's upper end, is therefore no sign that it's stable. In the other limit, if its carbon can also become graphite with no barrier, which may be too easy, the precursor alone first goes on depositing at 150 °C in rev-vdW-DF2. Only bare C atoms and chains become graphite, so any other fragments can jam the face, and delay that by over 100 K. Near or below the simulated amounts of CHC*, DFT's layers rebuild the face or react, so their saturation is unsure, and a real face may go on reacting.", "rev-vdW-DF2": {"outcomes": {"50 to 225 °C": "no growth of Rh, with solid C favoured", "250 to 650 °C": "unlimited growth, with solid C favoured"}, "°C": [100, 150, 200, 250, 300, 350, 400], "Rh in a cycle": [0.011, 0, 0.033, 0.3, 1.6, 11, 46], "Rh from the precursor alone, with no sink for its carbon": [0.0079, 0, 0.009, 0.26, 1.7, 11, 47], "Rh from the precursor alone, if its residues can form solids, and its carbon graphite, with no barrier": [0.013, 1.1, 26, 460, 4900, 30000, 100000], "C left in broken ligands by its first dose": [5.2, 6.8, 14, 12, 11, 11, 11], "at_225_°C_where_the_cycles_give_no_growth": {"left_on_each_nm2": {"CHC*": 4.4, "CH*": 1.1, "C2*": 0.86, "CH3C*": 0.23}, "most_limiting_step": "C2H2* → C2H2(g), in the dose and purge of CH3CH2OH. Its barrier on the bare face is 2.86 eV. Made ten times faster both ways, it raises the growth a few cycles later from 0.13 to 0.58, the most of 16 tried that pile up no residue. Over the last 20 of 200 more cycles the mean growth is 0.58 with that haste, and 0.13 without."}}, "r²SCAN+rVV10": {"outcomes": {"50 to 250 °C": "no growth of Rh, with solid C favoured", "275 to 650 °C": "unlimited growth, with solid C favoured"}, "°C": [100, 150, 200, 250, 300, 350, 400], "Rh in a cycle": [0, 0, 0, 0.08, 0.41, 2.2, 14], "Rh from the precursor alone, with no sink for its carbon": [0, 0.029, 0, 0.042, 0.4, 2.4, 14], "Rh from the precursor alone, if its residues can form solids, and its carbon graphite, with no barrier": [0.0082, 0.077, 3.3, 69, 860, 7000, 40000], "C left in broken ligands by its first dose": [8.6, 6.2, 9.4, 14, 12, 12, 12], "at_250_°C_where_the_cycles_give_no_growth": {"left_on_each_nm2": {"CHC*": 4.5, "C2*": 1.1, "CH*": 0.87, "CH3C*": 0.37}, "most_limiting_step": "C2H2* → C2H2(g), in the dose and purge of CH3CH2OH. Its barrier on the bare face is 3.15 eV. Made ten times faster both ways, it raises the growth a few cycles later from 0.08 to 0.41, the most of 16 tried that pile up no residue. Over the last 20 of 200 more cycles the mean growth is 0.42 with that haste, and 0.08 without."}}, "optB88-vdW": {"outcomes": {"50 to 175 °C": "no growth of Rh, with solid C favoured", "200 to 650 °C": "unlimited growth, with solid C favoured"}, "°C": [100, 150, 200, 250, 300, 350, 400], "Rh in a cycle": [0.012, 0.0073, 0.3, 2.6, 22, 140, 500], "Rh from the precursor alone, with no sink for its carbon": [0.021, 0, 0.16, 2.5, 22, 140, 510], "Rh from the precursor alone, if its residues can form solids, and its carbon graphite, with no barrier": [0.02, 2.9, 15, 160, 2500, 26000, 120000], "still_changing_in_the_last_cycle": "100 °C", "C left in broken ligands by its first dose": [9.2, 9.7, 15, 12, 11, 10, 10], "at_175_°C_where_the_cycles_give_no_growth": {"left_on_each_nm2": {"CH3C*": 5.3, "CHC*": 1.3, "CH*": 0.6, "CH2C*": 0.23}, "most_limiting_step": "C2H2* → C2H2(g), in the dose and purge of CH3CH2OH. Its barrier on the bare face is 2.71 eV. Made ten times faster both ways, it raises the growth a few cycles later from 0.057 to 0.18, the most of 16 tried that pile up no residue. Over the last 20 of 200 more cycles the mean growth is 0.18 with that haste, and 0.057 without."}}, "RPBE": {"outcomes": {"50 to 650 °C": "no growth of Rh, with solid C favoured"}, "°C": [100, 150, 200, 250, 300, 350, 400], "Rh in a cycle": [0, 0, 0, 0, 0, 0, 0], "Rh from the precursor alone, with no sink for its carbon": [0.0064, 0, 0, 0, 0, 0, 0], "Rh from the precursor alone, if its residues can form solids, and its carbon graphite, with no barrier": [0.021, 0.55, 3.9, 23, 150, 210, 120], "C left in broken ligands by its first dose": [1.8, 1.8, 2.5, 3.0, 2.8, 2.6, 2.5], "at_400_°C_where_the_cycles_give_no_growth": {"left_on_each_nm2": {"C*": 3.9, "C2*": 0.12}, "most_limiting_step": "None was found within a few cycles, but making C2H2* → C2H2(g) ten times faster both ways helps later. Over the last 20 of 200 more cycles the mean growth is 0.00055 with that haste, and 0.00031 without. No other step was followed so long."}}, "rev-vdW-DF2, if every adsorbate crowds every other": {"50 to 200 °C": "no growth of Rh, with solid C favoured", "225 to 650 °C": "unlimited growth, with solid C favoured"}}, "one_simulated_cycle": {"about": "Cycle 23 of rev-vdW-DF2's simulation at 250 °C, on each nm². Only the largest amounts are given.", "doses": [{"dose": "Rh(acac)(CO)2", "gases_given_off_less_taken_up": {"CO(g)": 1.1, "Rh(acac)(CO)2(g)": -0.3, "H2(g)": 0.28, "C2H2(g)": 0.27, "CH2CO(g)": 0.12}, "left_after_its_purge": {"CHC*": 4.0, "C2*": 1.3, "CH*": 1.0, "CH3C*": 0.11, "C*": 0.067}}, {"dose": "CH3CH2OH", "gases_given_off_less_taken_up": {"H2(g)": 0.26, "C2H2(g)": 0.12}, "left_after_its_purge": {"CHC*": 3.6, "C2*": 1.7, "CH*": 1.0, "C*": 0.11}}]}, "simulated_window_up_to_400_°C": {"rev-vdW-DF2": "none", "r²SCAN+rVV10": "none", "optB88-vdW": "none", "RPBE": "none", "agreement": "No functional has one.", "rev-vdW-DF2, if every adsorbate crowds every other": "none"}}